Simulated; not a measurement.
{"step": "Si2H6* → SiH3SiH2* + H*", "covered_by": "CO*, 4 in the cell, or 3.6 a nm²", "face": "CoSi₂(111)", "about": "Part of a network of reactions for the thermal atomic layer deposition of CoSi2 on itself. The slab was cut from the crystal at rev-vdW-DF2's lattice (a = 5.349 Å), and is 10.7 Å thick, with its lowest 50% of atoms held and Si outermost. In rev-vdW-DF2 it had the lowest surface energy of 18 endings of 9 low-index faces that aren't polar, each in its smallest cell, at chemical potentials midway between those of the film's equilibria with its two neighbouring solids. In rev-vdW-DF2's tests of this slab with Cl, CO and an adatom, a finer k-mesh than the energies' moved an energy of adsorption by up to 0.02 eV (1.6%), a wider cell (where the site was the same) by 0.01 eV (1.2%), and more held layers by 0.09 eV (7.5%), where the percentages are of those energies' mean size.", "method": "Plane-wave PAW DFT in our DFT code. rev-vdW-DF2 made the structures and vibrations, from starts that learned potentials proposed, and r²SCAN+rVV10, optB88-vdW and RPBE are single points on those structures. optB88-vdW is close kin to rev-vdW-DF2, so their agreement shows little. RPBE has no dispersion, so it binds large fragments too weakly, to the slab and to each other. A star marks what is adsorbed. Energies are electronic, with no zero-point energy unless they say so. PET-MAD ran with D3 dispersion. The slab is Co36Si72, with its lowest 54 atoms held, in a cell of 1.12 nm² by 30 Å, with a dipole correction. Its k-mesh is 2×2 shifted for structures and 3×3 shifted for energies, which are extrapolated from a Gaussian smearing of 0.2 eV. Each energy had a search for lower electronic states. rev-vdW-DF2's also tested for a magnet, and the other methods have spin only where it found one. In a bond or a structure the slab's atoms are marked (s) and the layer's (l), and z is from the slab's highest atom under the layer alone. Atoms count as bonded within 1.22 times the sum of their covalent radii plus 0.1 Å, and hollows of different stacking aren't told apart. Wavenumbers are with the slab held still, so by the reduced mass the stretch of a bond to one of its atoms is too low, by up to about half where that atom is much the lighter. The layer is held still too, so the stretch of a heavy atom's bond to one of its light atoms can be several times too low. The layer's copies are spectators, and whatever the equation names is added to them. Every structure has that same count, which stay whole on the slab but are arranged anew, and its energy is taken against the layer alone, as its own search arranged it, which needn't be the lowest way. What is added can squeeze the spectators into the rest of a small cell, which can cost more than on a wide face at this coverage. Only a metal atom that is added, bare or in a complex, may bond to spectators, and not if one of its ligands is their like. Any other bond to one counts as another species, and so as another step. Whether such a layer would form, or last at a process's temperature, isn't tested here. Each reactant and product is at its lowest found, in a cell of its own with the whole layer. But Si2H6* was sought by landing the free molecule, so a lower form may lie behind a barrier. A path may pass through such a form, and the values still count from the given one.", "the_layer_alone_in_rev-vdW-DF2": {"copies_by_their_bonds": {"C to 1 Co": 4}}, "search": "The learned potential PET-MAD began 18 scans and 40 guesses with the bonds half made, tried tops in 144 further arrangements of the spectators, and refined the lowest. DFT tried 3 of its lowest paths, and a lower one may exist. Moves between sites, of the spectators too, are taken to be faster than the step.", "known_errors": ["Against 15 barriers of small molecules on Ru, Rh, Ir and NiAl, derived from measurements (three are those of functionals that match molecular beams, one of them RPBE), the mean absolute error was 0.41 eV (46% of the mean size) in rev-vdW-DF2, 0.50 (55%) in r²SCAN+rVV10, 0.35 (39%) in optB88-vdW and 0.16 (18%) in RPBE. On average rev-vdW-DF2 put the 7 from the gas 0.56 eV (77%) too low, the 5 splittings on the surface 0.29 eV (31%) too low and the 3 recombinations 0.28 eV (22%) too high. In rev-vdW-DF2, 29 differences between them of over 0.2 eV (0.87 on average) were 58% off, and 86% had the right sign. So rev-vdW-DF2 missed our pass mark (0.2 eV and 25%, with differences under 50% off and 85% right in sign). RPBE met it. Trends between faces are barely tested. No measured case had a halogen, a precursor or a large ligand, or was on Mo or a silicide.", "That check is of clean faces. Among spectators only two values were checked, water's binding among O on Ru and CO's barrier to burning among O on Rh (with 0.44 of a layer, against the measured 0.5), and the mean absolute error was 0.18 eV (20% of the mean size) in rev-vdW-DF2, 0.33 (37%) in r²SCAN+rVV10, 0.18 (21%) in optB88-vdW and 0.27 (30%) in RPBE. These are too few for a pass.", "A lower arrangement may exist. A fragment that is no step's reactant has seldom had such a start.", "Of 161 random states and tops on covered faces, a search twice as long from another seed found one lower by over 0.1 eV for 29 (18%), by 1.12 eV at most, and only a higher one for 25. It found one for 1 of the 2 that had none.", "In 14 random cases with no spin in the narrower cells, VASP's r²SCAN+rVV10 gave the saddles' heights over their two ends within 0.008 eV of this program's on average (1.0% of their mean size), and 0.04 eV at worst."], "outcome": "The top is a saddle that was converged on DFT's forces, with a negative curvature along its mode. DFT relaxations from its two sides gave the structures before and after it. Those could stop at 0.05 eV/Å, so either may be a shelf and no true minimum.", "top_above_the_reactants_eV": {"covered": {"rev-vdW-DF2": 0.55, "r²SCAN+rVV10": 0.47, "optB88-vdW": 0.64, "RPBE": 0.86, "range": "0.39 eV, 62% of their mean size (0.17 eV without RPBE)"}}, "top_above_the_free_molecule_eV": {"covered": {"rev-vdW-DF2": 0.15, "r²SCAN+rVV10": 0.08, "optB88-vdW": 0.13, "RPBE": 1.06, "range": "0.98 eV, 276% of their mean size (0.07 eV without RPBE)", "signs": "agree"}}, "top_above_the_products_eV": {"covered": {"rev-vdW-DF2": 1.1, "r²SCAN+rVV10": 1.2, "optB88-vdW": 1.07, "RPBE": 1.09, "range": "0.13 eV, 12% of their mean size (0.13 eV without RPBE)"}}, "reaction_energy_eV": {"covered": {"rev-vdW-DF2": -0.55, "r²SCAN+rVV10": -0.73, "optB88-vdW": -0.43, "RPBE": -0.22, "range": "0.51 eV, 106% of their mean size (0.30 eV without RPBE)", "signs": "agree"}, "clean": {"rev-vdW-DF2": -1.43, "r²SCAN+rVV10": -2.02, "optB88-vdW": -1.06, "RPBE": -1.11}}, "rates": {"about": "By transition-state theory, at kT/h over the highest in free energy of the top and the two sides, with no tunnelling, diffusion or count of equivalent paths. Where two fragments meet, a constant is per site, and is to be multiplied by both coverages. The adsorbate's atoms vibrate harmonically on a rigid slab, with imaginary modes and those under 50 cm⁻¹ raised to that, which understates the entropy of what is loosely bound. They leave out the layer's own vibrations and the entropy of its arrangements.", "°C": [200, 300, 400], "forward": {"rev-vdW-DF2_zero_point_change_to_the_top_eV": -0.05, "rev-vdW-DF2_prefactor_over_the_top_at_300_°C_per_s": "3.8e+11", "log10_rate_constant_per_s": {"rev-vdW-DF2": [6.3, 7.2, 7.8], "r²SCAN+rVV10": [7.1, 7.9, 8.4], "optB88-vdW": [5.3, 6.4, 7.1], "RPBE": [2.9, 4.4, 5.5], "range": [4.2, 3.5, 2.9], "range_without_RPBE": [1.8, 1.5, 1.3]}}, "backward": {"rev-vdW-DF2_zero_point_change_to_the_top_eV": -0.04, "rev-vdW-DF2_prefactor_over_the_top_at_300_°C_per_s": "6.5e+12", "log10_rate_constant_per_s": {"rev-vdW-DF2": [1.5, 3.5, 4.9], "r²SCAN+rVV10": [0.4, 2.6, 4.1], "optB88-vdW": [1.8, 3.8, 5.1], "RPBE": [1.6, 3.6, 5.0], "range": [1.4, 1.2, 1.0], "range_without_RPBE": [1.4, 1.2, 1.0]}}, "from_the_gas": {"about": "Of an ideal gas that is trapped at every collision, and then either leaves or takes this step, on 15 sites a nm². It assumes a free way to where the path begins, which may be a ready hole in the layer, so the real chance may be orders of magnitude lower.", "collisions_per_site_and_s_at_10_Pa": [10000.0, 9300.0, 8600.0], "log10_chance_per_collision_if_the_way_in_is_free": {"rev-vdW-DF2": [-5.3, -4.9, -4.6], "r²SCAN+rVV10": [-4.5, -4.3, -4.1], "optB88-vdW": [-5.1, -4.7, -4.5], "RPBE": [-15.0, -12.9, -11.4], "range": [10.5, 8.6, 7.3], "range_without_RPBE": [0.8, 0.6, 0.5]}}}, "in_rev-vdW-DF2": {"apart": {"Si2H6*": "it lies clear of the slab", "H*": "H to 1 Si", "SiH3SiH2*": "Si to 1 Co and 2 Si"}, "along_the_path": {"before": {"eV_against_the_top_on_the_structures_mesh": -0.55, "parting_Si1–H2_Å": 1.5, "bonded": "it lies clear of the slab"}, "top": {"eV_against_the_top_on_the_structures_mesh": 0.0, "parting_Si1–H2_Å": 1.71, "bonded": "Si to 1 Si; H to 1 Si"}, "after": {"eV_against_the_top_on_the_structures_mesh": -0.95, "parting_Si1–H2_Å": 3.02, "bonded": "Si to 1 Si; H to 1 Co and 1 Si"}}, "at_the_top": {"bonds_to_the_slab_Å": {"Si1–Si(s)": [2.74], "H2–Si(s)": [1.67]}, "own_bonds_Å": {"Si1–H2": 1.71, "Si1–H3": 1.49, "Si1–H4": 1.49, "Si1–Si5": 2.35, "Si5–H6": 1.49, "Si5–H7": 1.5, "Si5–H8": 1.49}, "bader_charge_e": -0.15, "bader_charges_e": {"Si1": 1.54, "H2": -0.65, "H3": -0.61, "H4": -0.61, "Si5": 2.1, "H6": -0.64, "H7": -0.63, "H8": -0.64}, "work_function_eV": {"the_layer_alone": 5.38, "with_it": 4.92}, "wavenumbers_cm-1": "405i 48 58 96 132 188 313 373 420 464 549 617 630 791 824 889 896 902 1431 2139 2149 2157 2170 2180", "to_the_nearest_spectators_Å": ["H3–O(l) 2.62", "H4–O(l) 3.26", "Si1–C(l) 3.32"], "structure_Å": "Si1 0.00 0.00 2.73; H2 0.37 -0.72 1.22; H3 -1.06 -1.03 2.94; H4 1.26 -0.45 3.39; Si5 -0.78 2.12 3.38; H6 -0.10 3.20 2.61; H7 -0.53 2.30 4.84; H8 -2.25 2.13 3.10; Si(s) 0.35 0.48 0.05; O(l) -3.58 -1.66 2.60; O(l) 4.17 -1.71 2.63; C(l) 2.51 1.76 1.44"}}, "notes": ["On the clean face, the Si–H distance is already 2.05 Å in the minimum before the saddle, which is past what counts as a bond. ", "The two faces' tops are bound in unlike ways, so their difference includes a change of path.", "Where a top lies below the reactants or the products, the barrier is only the rise to the higher of those.", "In RPBE the reactant lies above the free molecule at this structure, so barriers and rates from that state mean little there."], "doubts": ["Some of these results are doubtful; see the notes after them."], "notes_on_the_results": {"doubts": ["In rev-vdW-DF2 1 of 6 starts of SiH3SiH2* didn't stay as they were. The lowest of those became SiH2SiH2* + H*, 0.08 eV above the given state, which may be short-lived.", "SiH3SiH2* on the clean face is 0.34 eV higher in rev-vdW-DF2 in the lowest pose found with no bond past the usual limit."]}, "run_times": ["a search for a fragment's layers with the learned potential PET-MAD (144 atoms): 5,457 s on 16 vCPUs (AMD EPYC).", "anneals by molecular dynamics, and relaxations with a learned potential, and not DFT (116 atoms): 148 s on one shared H100.", "relaxations with a learned potential, and not DFT (116 atoms): 1 s on one shared H100.", "rev-vdW-DF2 relaxation of a slab in our DFT code, 3 runs (116 atoms): 117 to 134 s each on 16 vCPUs (AMD EPYC).", "rev-vdW-DF2 single point on a slab in our DFT code, with a search for lower electronic states, 4 runs (116 to 124 atoms): 44 to 869 s each on 16 vCPUs (AMD EPYC, Intel Xeon).", "a search for a fragment's poses with the learned potential PET-MAD (116 atoms): 354 s on 16 vCPUs (AMD EPYC).", "a search for a step's saddles with the learned potential PET-MAD, 2 runs (116 to 124 atoms): 3,237 to 5,214 s each on 16 vCPUs (AMD EPYC).", "a search for a fragment's poses among spectators with the learned potential PET-MAD (124 atoms): 470 s on 16 vCPUs (AMD EPYC).", "rev-vdW-DF2 search for a saddle and its ends in our DFT code, with the learned potential PET-MAD choosing the steps (124 atoms): 1,376 s on 16 vCPUs (AMD EPYC).", "r²SCAN+rVV10 single point on a slab in our DFT code, with a search for lower electronic states, 2 runs (116 to 124 atoms): 213 to 807 s each on 16 vCPUs (AMD EPYC, Intel Xeon).", "optB88-vdW single point on a slab in our DFT code, with a search for lower electronic states, 2 runs (116 to 124 atoms): 47 to 160 s each on 16 vCPUs (AMD EPYC).", "RPBE single point on a slab in our DFT code, with a search for lower electronic states, 2 runs (116 to 124 atoms): 39 to 73 s each on 16 vCPUs (AMD EPYC).", "rev-vdW-DF2 force constants of an adsorbate by finite differences in our DFT code, 2 runs (124 atoms): 712 to 1,420 s each on 16 vCPUs (Intel Xeon)."]}